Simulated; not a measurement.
{"formula": "NbVFe", "space_group": "Imma", "property": "Bader charges", "method": {"name": "r²SCAN, with Bader's analysis of the density", "program": "our DFT code", "known_error": "In our tests on over 100 crystals, our DFT code's and VASP's mean charges of an element differed by 0.01 e in the median, and by about 0.3 e at most, in perchlorates, where our DFT code's match a calculation with all the electrons."}, "notes": ["A Bader charge is not an oxidation state: in a salt it's usually smaller, and in an alloy it also counts how the atoms share the space.", "Our own script averages the atoms' charges, and gives any maximum of the density on a bond between two like atoms of a non-metal or metalloid to those atoms.", "Electrons between the atoms, as in an electride, count as an atom's unless the density has a maximum there.", "The remaining notes are on the crystal's structure and ground state.", "r²SCAN puts the magnetic metals Cr, Fe and Co too low in energy beside many of their compounds, so one that has been made can seem unstable, most of all where that element is among its competing phases.", "r²SCAN can give a metal moments that are too large, or that the real one lacks, and can choose the wrong order."], "caution": "The crystal's structure or ground state is in some doubt; see the notes after the results.", "values": {"mean_charges_e": {"Nb": 0.62, "V": 0.29, "Fe": -0.91}, "mean_basin_volumes_Å3": {"Nb": 15.9, "V": 12.1, "Fe": 14.7}}, "structure": {"cell": {"a": 4.965, "b": 4.939, "c": 6.965}, "sites": [["Nb", "4e", 0, 0.25, 0.6257], ["V", "4c", 0.25, 0.25, 0.25], ["Fe", "4a", 0, 0, 0]], "relaxed_in": "r²SCAN", "starting_structure": "a calculated one from the Alexandria database"}, "ground_state": {"method": "r²SCAN", "program": "our DFT code", "energy_above_hull_meV_per_atom": 18, "magnetic_order": "ferrimagnetic", "kind_of_order_is_decided_in_this_method": false}, "notes_on_the_results": {"notes": ["The remaining notes are on the crystal's structure and ground state.", "Another structure of this formula, one built by analogy with a form of NbVNi, in space group Amm2, lies 12 meV per atom below the crystal.", "The magnetic order is undecided, since the lowest states are too close to rank with confidence."]}, "run_times": {"this_property": ["Our DFT code, r²SCAN single point with Bader charges (6 atoms, 10×10×10 k-mesh, spin-polarised): 65 s on 4 vCPUs (AMD EPYC)."]}}